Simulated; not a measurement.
{"formula": "K2PbCoCl6", "space_group": "P-1", "property": "magnetic ground state among collinear orders", "method": {"name": "r²SCAN+U+rVV10 (U = 2.3 eV on Co)", "program": "dft", "known_error": "On oxides and halides with a U in our tests, it told rightly whether a magnet has a net moment or is an antiferromagnet in 158 of 184, missed measured ordered moments by 0.3 μB on average, and gave an order to 10 of 11 that really have none. Its competing phases and elements may have used any of our builds. Put on one zero, their energies agreed within 0.13 meV per atom in nine of ten, but about one magnetic run in fifty ended in another state."}, "notes": ["The moments are spins alone, and a site's is that within a sphere whose radius is about 0.4 of its atom's shortest bond.", "The values with spin–orbit coupling rest on a further run, with no atom moved and the spins started along c. All the others leave it out.", "In our tests on five chlorides and bromides, the gap in r²SCAN with a U was up to 1.5 eV too narrow."], "caution": "Some of these results are doubtful; see the notes after them.", "structure": {"cell": {"a": 7.196, "b": 7.313, "c": 7.123, "alpha": 90.31, "beta": 119.35, "gamma": 118.81}, "sites": [["K", "2i", 0.5051, 0.2716, 0.7468], ["Pb", "1a", 0, 0, 0], ["Co", "1g", 0, 0.5, 0.5], ["Cl", "2i", 0.005, 0.3368, 0.7995], ["Cl", "2i", 0.0712, 0.8262, 0.7], ["Cl", "2i", 0.4651, 0.6829, 0.6918]], "relaxed_in": "r²SCAN+U+rVV10 (U = 2.3 eV on Co)", "starting_structure": "a calculated one from the Alexandria database"}, "values": {"magnetic_order": "antiferromagnetic", "kind_of_order_is_decided_in_this_method": true, "net_moment_μB_per_formula_unit": 0.0, "site_moments_μB": {"Co": [2.67, -2.67]}, "with_spin_orbit": {"sizes_of_spin_moments_μB": {"Co": 2.67}}, "without_it_on_the_same_k_points": {"sizes_of_spin_moments_μB": {"Co": 2.67}}, "list_of_orders": [{"order": "the ground state's order (spins opposed in all of the Co–Co pairs at 7.12 Å, all at 7.20 Å, none at 7.23 Å and none at 7.31 Å)", "energy_meV_per_magnetic_atom": -4.4}, {"order": "spins opposed in none of the Co–Co pairs at 7.12 Å, none at 7.20 Å, none at 7.23 Å and all at 7.31 Å", "energy_meV_per_magnetic_atom": -4.3}, {"order": "spins opposed in none of the Co–Co pairs at 7.12 Å, all at 7.20 Å, all at 7.23 Å and all at 7.31 Å", "energy_meV_per_magnetic_atom": -4.0}, {"order": "spins opposed in all of the Co–Co pairs at 7.12 Å, none at 7.20 Å, all at 7.23 Å and none at 7.31 Å", "energy_meV_per_magnetic_atom": -3.9}, {"order": "parallel spins", "energy_meV_per_magnetic_atom": 0}]}, "ground_state": {"method": "r²SCAN+U+rVV10", "program": "dft", "energy_above_hull_meV_per_atom": 47}, "notes_on_the_results": {"notes": ["By their coarse meshes of k-points, the list's energies can be several meV off.", "Spins are opposed in all of the Co–Co pairs at 7.12 Å and in all at 7.20 Å. The spins form alternating (1 0 −1) layers, 5.9 Å apart. With its spins parallel, the net moment is 3.00 μB per formula unit, which counts the spin outside the spheres too.", "This is the lowest state found from nine collinear starts. The list's distances and energies, per Co, are from rougher runs with fewer k-points, on the structure relaxed from parallel spins. With the full k-points, and relaxed only where that promised a gain, this state lies 4.4 meV per Co below parallel spins. Relaxing this order promised next to no gain, so its structure is the one to which the parallel start relaxed. The list leaves out further states, from −0.7 up.", "The electrons with a U may settle in several states, and this is the lowest that a search found in this cell."]}}